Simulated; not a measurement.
{"material": "amorphous SiO₂/largely crystalline HfO₂ with an oxide layer of 75% La and 25% Sm", "family": "dipole layers between amorphous silica and largely crystalline hafnia", "design": {"dopant": "La", "codopant": "Sm", "share": 25}, "added_cations_1e14_per_cm2": {"La": 5.44, "Sm": 1.81}, "method": "Learned potentials made this structure. NEP89 quenched the two films, and PET-MAD relaxed them, and then, with every mass set to 25 u, melted the middle of the stack at 5000 K, held it at 3200 K for 4.5 ps, cooled it to 1400 K in 9 ps and then to 100 K, and relaxed it. r²SCAN in our DFT code at 500 eV (PAW, Γ point, dipole correction) then relaxed it for up to 12 steps, towards 0.12 eV/Å. Atoms tagged 0 stayed where the potentials put them, and those tagged 2 moved as one body. The undoped stacks' and crystalline oxides' values were calculated beforehand in our DFT code, with the same PAW files. A threshold shift is the vacuum step of a blank, which is the same stack with a layer of HfO₂, less this stack's. The learned potential is poor for open 4f shells, so it melted Y in place of Sm, and only the DFT relaxation tells the two apart. There Sm is trivalent, with its 4f electrons held in the core, so their levels are left out of the gap.", "check_against_measurements": "This method missed its check: for six elements, differences between mean shifts were 0.32 V off, where 0.25 was allowed and predicting no change gives 0.44. That supports a large change's direction, and not its size. The other quantities are unchecked. No measured shift was compared for Sm.", "limits": "There is no silicon channel, gate metal or fixed charge, and the layer was put at the interface by hand. The potentials have no explicit long-range electrostatics. PET-MAD's energies favour large dipoles more than r²SCAN's do, so it probably exaggerates differences between layers. The slab's free faces can set its gap. The melt's height is fixed by an assumed volume for each oxide, which the added thickness mostly repeats.", "note": "This is one small glass. Its step scatters from glass to glass by 0.6 to 1.2 V, depending on the layer, so only the mean of many is a prediction. A state's shares are as our DFT code divides it among the atoms, and another division would give other shares.", "caution": "Some of these results are doubtful; see the notes after them.", "zero_of_the_shifts": "The blank only adds HfO₂ to HfO₂, which should shift nothing, yet its vacuum step lies 0.26 ± 0.05 V from that of the stack with no layer, for an unknown cause. So the zero of these shifts is unsure by about that much, and those from the blank were mostly more negative than the measured ones.", "threshold_shift_of_all_cells_V": {"mean": -0.629, "standard_error": 0.072, "cells": 127, "mean_from_the_stack_with_no_layer": -0.373}, "r2SCAN": {"vacuum_step_hafnia_less_silica_eV": -1.263, "slab_gap_eV": 4.062, "highest_filled_state_shares": {"O": 0.96, "Si": 0.04, "Hf": 0.0, "La": 0.0, "Sm": 0.0}, "lowest_empty_state_shares": {"O": 0.42, "Si": 0.01, "Hf": 0.23, "La": 0.25, "Sm": 0.09}, "threshold_shift_V": -0.257, "largest_force_left_eV_per_angstrom": 0.562, "dopants": {"La": {"effective_coordination_number": 4.98, "oxygen_bond_angstrom": 2.397, "share_of_its_oxygens_on_Si": 0.25, "share_of_its_oxygens_on_Hf": 0.62}, "Sm": {"effective_coordination_number": 5.93, "oxygen_bond_angstrom": 2.368, "share_of_its_oxygens_on_Si": 0.27, "share_of_its_oxygens_on_Hf": 0.64}}, "Si_O_Si_bridges": 46, "oxygens_on_one_Si": 5, "O_O_bonds": 0}, "structure_from_the_learned_potentials": {"cell_angstrom": [10.5, 10.5, 30.0], "elements": "O Si O Si O O O Si O O Si Si O O Si Si O Si O Si O O O O O O Si O O Si Si O Si O O O O O O O O O Si O Si Si Si Si O O O O O O O O Si Si O O O O Si Si O O Si O O O O Si O O Hf O Hf O O O O O O O Hf Hf O Hf O O O O O O O O O O O Hf O Hf O O O Hf Hf O Hf O Hf O O O O Hf O O O O O Hf Hf Hf O Hf O Hf O O O O O Hf Hf O Hf Hf Hf O Hf O Hf O La O Sm La O La O O O O La O O Sm La La O O O O", "tags": "10011010111001110001011000111001110010000001100101111000100010110011111012112111111111122212211122222221211122212221212122211111222121122221112211111111111111111111", "positions_angstrom": [[6.177, 0.921, 12.498], [8.084, 5.656, 6.868], [2.458, 1.23, 8.065], [2.017, 0.996, 13.922], [4.043, 6.098, 10.215], [4.621, 7.228, 5.773], [2.539, 2.926, 10.14], [8.967, 0.831, 7.453], [4.419, 4.982, 14.582], [5.961, 8.049, 10.722], [3.015, 3.132, 11.666], [7.81, 8.662, 7.07], [7.625, 8.585, 8.703], [8.187, 6.786, 11.006], [3.012, 6.171, 11.477], [6.607, 9.204, 9.771], [8.011, 5.58, 8.497], [2.859, 3.557, 6.035], [8.404, 7.239, 6.541], [6.933, 7.398, 11.866], [5.014, 1.647, 7.511], [8.7, 0.341, 13.127], [0.631, 0.348, 13.421], [6.356, 9.006, 6.438], [0.539, 3.223, 8.233], [4.599, 8.04, 8.237], [6.037, 2.311, 11.605], [9.213, 4.468, 10.563], [6.237, 6.361, 12.927], [5.016, 5.669, 6.187], [3.93, 6.607, 8.663], [7.437, 10.186, 10.734], [1.227, 7.394, 9.486], [2.569, 4.679, 12.017], [9.648, 1.973, 6.504], [4.716, 5.544, 7.765], [1.001, 0.767, 10.876], [10.43, 6.488, 9.221], [6.643, 5.344, 6.103], [5.637, 10.237, 9.026], [2.336, 6.854, 8.421], [2.965, 3.714, 7.647], [6.07, 1.26, 8.658], [9.341, 4.241, 13.245], [4.805, 6.336, 13.843], [10.417, 3.417, 6.714], [4.815, 8.59, 6.707], [10.16, 0.609, 12.104], [9.85, 0.458, 8.747], [9.79, 9.734, 11.196], [9.634, 2.127, 11.682], [2.406, 2.245, 12.899], [1.755, 7.059, 10.998], [3.967, 4.629, 5.44], [7.546, 1.38, 8.011], [0.984, 8.976, 9.312], [7.415, 10.332, 12.334], [3.644, 0.997, 6.922], [3.87, 9.921, 6.492], [9.304, 4.615, 6.483], [4.608, 3.006, 11.89], [1.226, 3.705, 5.732], [8.97, 5.879, 9.813], [8.902, 3.541, 11.877], [8.76, 9.914, 6.665], [3.258, 1.998, 5.676], [0.202, 10.242, 9.925], [3.668, 6.867, 12.777], [6.032, 2.136, 9.996], [7.178, 8.746, 12.878], [1.61, 1.79, 15.301], [2.073, 2.758, 8.599], [10.418, 5.121, 18.733], [3.342, 9.256, 22.738], [6.705, 0.972, 17.192], [10.334, 7.865, 18.838], [1.59, 8.142, 23.023], [1.594, 7.897, 20.778], [8.625, 0.129, 20.651], [1.593, 5.377, 20.628], [3.398, 10.481, 18.798], [8.632, 7.918, 20.858], [5.148, 2.577, 20.893], [8.482, 5.401, 20.352], [3.42, 1.281, 20.479], [3.354, 6.509, 20.31], [5.091, 0.056, 20.637], [10.341, 0.229, 24.126], [8.589, 4.326, 24.552], [5.088, 4.326, 24.56], [3.365, 7.958, 18.803], [8.592, 1.52, 24.501], [1.592, 9.58, 24.55], [5.078, 7.909, 20.842], [7.046, 2.365, 18.757], [8.26, 6.665, 15.55], [10.34, 9.256, 22.737], [8.589, 9.578, 24.552], [5.09, 6.769, 24.503], [3.342, 5.476, 24.128], [10.337, 1.479, 22.542], [3.342, 0.225, 24.129], [1.587, 6.77, 24.495], [8.61, 2.683, 20.837], [1.586, 1.522, 24.499], [10.357, 1.292, 20.409], [10.392, 6.492, 20.4], [1.608, 0.136, 20.575], [6.84, 0.227, 24.128], [3.343, 4.006, 22.737], [8.588, 2.891, 23.026], [5.149, 2.117, 16.743], [6.836, 4.007, 22.739], [3.342, 1.479, 22.546], [5.091, 9.577, 24.556], [1.675, 3.913, 19.04], [6.835, 6.73, 22.546], [6.861, 7.869, 18.835], [6.838, 9.258, 22.736], [1.53, 2.671, 20.821], [10.34, 6.728, 22.542], [8.589, 8.142, 23.026], [6.839, 5.475, 24.13], [1.64, 9.252, 19.082], [7.516, 4.675, 17.675], [8.603, 9.216, 19.173], [2.176, 3.533, 17.04], [5.077, 9.19, 19.092], [1.593, 4.328, 24.552], [3.341, 6.729, 22.545], [5.094, 1.52, 24.504], [10.199, 4.521, 15.856], [8.592, 6.767, 24.496], [8.7, 3.868, 19.017], [6.836, 6.644, 20.451], [10.341, 4.004, 22.737], [5.09, 8.139, 23.027], [1.592, 2.89, 23.025], [10.341, 5.476, 24.125], [10.323, 10.405, 18.804], [6.814, 1.306, 20.508], [6.845, 10.399, 18.96], [5.089, 2.889, 23.029], [6.839, 1.481, 22.545], [8.1, 4.261, 15.132], [4.915, 7.559, 14.934], [3.006, 8.537, 15.617], [1.918, 4.381, 14.969], [1.731, 6.785, 15.551], [10.148, 0.849, 16.555], [5.281, 5.454, 20.17], [10.316, 2.513, 18.699], [1.683, 9.723, 16.994], [8.13, 1.846, 16.124], [7.019, 8.415, 15.489], [3.167, 5.269, 18.723], [7.255, 3.293, 12.022], [3.14, 1.372, 16.965], [5.137, 4.052, 18.281], [10.256, 6.598, 16.709], [3.309, 2.527, 18.934], [8.401, 9.718, 17.016], [5.37, 9.757, 16.951], [3.081, 10.392, 14.416]]}, "structure_after_r2SCAN": {"cell_angstrom": [10.5, 10.5, 30.0], "elements": "O Si O Si O O O Si O O Si Si O O Si Si O Si O Si O O O O O O Si O O Si Si O Si O O O O O O O O O Si O Si Si Si Si O O O O O O O O Si Si O O O O Si Si O O Si O O O O Si O O Hf O Hf O O O O O O O Hf Hf O Hf O O O O O O O O O O O Hf O Hf O O O Hf Hf O Hf O Hf O O O O Hf O O O O O Hf Hf Hf O Hf O Hf O O O O O Hf Hf O Hf Hf Hf O Hf O Hf O La O Sm La O La O O O O La O O Sm La La O O O O", "tags": "10011010111001110001011000111001110010000001100101111000100010110011111012112111111111122212211122222221211122212221212122211111222121122221112211111111111111111111", "positions_angstrom": [[6.334, 1.055, 12.414], [8.084, 5.656, 6.868], [2.458, 1.23, 8.065], [2.154, 1.386, 13.767], [4.128, 6.177, 10.224], [4.621, 7.228, 5.773], [2.665, 3.106, 10.051], [8.967, 0.831, 7.453], [4.736, 5.666, 14.985], [6.024, 8.145, 10.735], [3.22, 3.299, 11.536], [7.81, 8.662, 7.07], [7.625, 8.585, 8.703], [8.247, 6.82, 10.994], [3.131, 6.291, 11.493], [6.657, 9.27, 9.76], [8.011, 5.58, 8.497], [2.859, 3.557, 6.035], [8.404, 7.239, 6.541], [7.054, 7.545, 11.843], [5.014, 1.647, 7.511], [8.806, 0.498, 13.104], [0.828, 0.523, 13.399], [6.356, 9.006, 6.438], [0.539, 3.223, 8.233], [4.599, 8.04, 8.237], [6.174, 2.461, 11.547], [9.312, 4.494, 10.5], [6.369, 6.579, 12.979], [5.016, 5.669, 6.187], [3.93, 6.607, 8.663], [7.555, 10.328, 10.588], [1.233, 7.393, 9.492], [2.707, 4.791, 12.031], [9.648, 1.973, 6.504], [4.716, 5.544, 7.765], [1.063, 0.836, 10.765], [10.43, 6.488, 9.221], [6.643, 5.344, 6.103], [5.637, 10.237, 9.026], [2.336, 6.854, 8.421], [2.965, 3.714, 7.647], [6.07, 1.26, 8.658], [9.533, 4.449, 13.153], [4.985, 6.842, 13.931], [10.417, 3.417, 6.714], [4.815, 8.59, 6.707], [10.324, 0.722, 12.096], [9.85, 0.458, 8.747], [9.878, 9.819, 11.257], [9.837, 2.256, 11.726], [2.63, 2.172, 12.465], [1.816, 7.094, 11.005], [3.967, 4.629, 5.44], [7.546, 1.38, 8.011], [0.984, 8.976, 9.312], [7.596, 10.491, 12.184], [3.644, 0.997, 6.922], [3.87, 9.921, 6.492], [9.304, 4.615, 6.483], [4.812, 3.286, 11.842], [1.226, 3.705, 5.732], [8.986, 5.892, 9.79], [9.062, 3.648, 11.863], [8.76, 9.914, 6.665], [3.258, 1.998, 5.676], [0.228, 10.265, 9.91], [3.771, 6.974, 12.811], [6.049, 2.195, 9.958], [7.35, 8.93, 12.723], [1.692, 2.564, 14.806], [2.073, 2.758, 8.599], [10.549, 6.233, 18.361], [3.492, 10.463, 22.321], [6.924, 2.089, 16.822], [10.436, 8.987, 18.486], [1.74, 9.349, 22.606], [1.76, 9.041, 20.368], [8.735, 1.317, 20.285], [1.774, 6.526, 20.194], [3.5, 11.564, 18.488], [8.742, 9.087, 20.47], [5.288, 3.76, 20.519], [8.605, 6.574, 19.94], [3.563, 2.483, 20.066], [3.504, 7.595, 19.818], [5.22, 1.244, 20.271], [10.49, 1.436, 23.709], [8.739, 5.534, 24.135], [5.238, 5.533, 24.142], [3.528, 9.04, 18.293], [8.742, 2.728, 24.084], [1.742, 10.788, 24.133], [5.208, 9.057, 20.426], [7.186, 3.508, 18.328], [8.384, 7.738, 15.228], [10.489, 10.464, 22.32], [8.739, 10.786, 24.135], [5.239, 7.976, 24.085], [3.491, 6.683, 23.711], [10.487, 2.686, 22.124], [3.492, 1.433, 23.712], [1.737, 7.978, 24.078], [8.726, 3.882, 20.442], [1.736, 2.729, 24.082], [10.465, 2.454, 20.037], [10.54, 7.61, 20.007], [1.724, 1.336, 20.227], [6.99, 1.434, 23.711], [3.492, 5.214, 22.32], [8.738, 4.098, 22.609], [5.374, 3.145, 16.262], [6.986, 5.215, 22.322], [3.492, 2.687, 22.129], [5.24, 10.784, 24.138], [1.803, 4.976, 18.594], [6.984, 7.937, 22.129], [7.014, 9.011, 18.423], [6.987, 10.465, 22.319], [1.69, 3.853, 20.384], [10.49, 7.936, 22.125], [8.738, 9.349, 22.609], [6.988, 6.683, 23.713], [1.72, 10.403, 18.779], [7.612, 5.817, 17.263], [8.718, 10.375, 18.832], [2.008, 4.239, 16.657], [5.224, 10.351, 18.754], [1.743, 5.536, 24.135], [3.491, 7.937, 22.128], [5.243, 2.727, 24.087], [10.264, 5.639, 15.566], [8.741, 7.975, 24.079], [8.801, 5.023, 18.627], [6.95, 7.777, 20.029], [10.491, 5.212, 22.32], [5.24, 9.347, 22.61], [1.742, 4.098, 22.608], [10.491, 6.684, 23.708], [10.445, 11.533, 18.49], [6.916, 2.506, 20.109], [6.96, 11.542, 18.616], [5.239, 4.096, 22.612], [6.988, 2.689, 22.127], [8.144, 5.314, 14.842], [5.133, 8.25, 14.719], [3.304, 9.227, 15.837], [1.768, 5.249, 14.668], [1.888, 7.59, 15.322], [10.345, 2.015, 16.264], [5.386, 6.633, 19.587], [10.367, 3.641, 18.333], [1.704, 10.68, 16.726], [8.323, 3.022, 15.788], [7.141, 9.474, 15.249], [3.209, 6.381, 18.147], [7.423, 3.4, 11.95], [3.38, 2.216, 16.484], [5.219, 5.235, 17.537], [10.366, 7.762, 16.357], [3.549, 3.686, 18.486], [8.506, 10.896, 16.676], [5.445, 10.822, 16.646], [3.343, 11.096, 14.522]]}, "notes_on_the_results": {"known_limit": "Where our DFT code holds a lanthanide's 4f shell in the core, it uses pslibrary's PAW files with an added f projector. That projector was set by agreement with VASP, so a repeat in VASP isn't wholly independent. "}, "run_times": ["melt and quench of 2 cells with the learned potential PET-MAD, 64 runs (164 atoms): 2,258 to 6,462 s each on 4 vCPUs (AMD EPYC, Intel Xeon).", "r²SCAN relaxation in our DFT code, 128 runs (164 atoms): 135 to 974 s each on 16 vCPUs (AMD EPYC, Intel Xeon).", "HSE06 single point in our DFT code, 4 runs (164 atoms): 419 to 680 s each on 16 vCPUs (AMD EPYC, Intel Xeon)."]}